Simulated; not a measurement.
{"title": "First ligand exchange, on hydroxylated monoclinic HfO₂(001), with 7.6 bridging OH per nm²: GaMe₃ binds at O–H and loses Me as CH₄", "sort": "first ligand exchange", "process": "Steps of this sort occur in a precursor's half-cycle of atomic layer deposition. These molecules and this surface are one of many combinations that were calculated for comparison, and need not be a working process.", "equation": "O–H* + GaMe₃ → O–GaMe₂* + CH₄", "notation": "A star marks what is bound to the surface. Me is methyl.", "surface": "hydroxylated monoclinic HfO₂(001), with 7.6 bridging OH per nm²", "molecules": ["GaMe₃, trimethylgallium (TMGa)", "CH₄, methane"], "series": [{"series": "on several surfaces: GaMe₃ binds at X–H and loses Me as CH₄", "what_changes": "the surface", "here": "hydroxylated monoclinic HfO₂(001), with 7.6 bridging OH per nm²"}, {"series": "on hydroxylated monoclinic HfO₂(001), with 7.6 bridging OH per nm²: MMe₃ binds at O–H and loses Me as CH₄", "what_changes": "the central atom M", "here": "Ga"}, {"series": "on hydroxylated monoclinic HfO₂(001), with 7.6 bridging OH per nm²: GaMe₃ loses one Me after another, the first as it arrives from the gas", "what_changes": "the number of ligands already lost", "here": 0}], "method": {"slab": "The slab was cut from the bulk crystal, with 4 trilayers, of which the lowest is held. Water was split on it, at places that were sought with the learned potential PET-MAD and ranked in r²SCAN+rVV10. Its back has the same ending, which is held too. The cell has r²SCAN+rVV10's own lattice constants. For this record DFT relaxed all but the 36 held atoms of the slab's 120 (Hf₃₂H₁₆O₇₂), in a periodic cell of 10.18 by 10.37 Å at 90° (1.06 nm²) that is 27.5 Å high. Any DFT that went into making the slab beforehand, as for its lattice constants, was done in our DFT code, another plane-wave PAW code.", "dft": "Plane-wave PAW DFT in VASP 6.6.1, with a cutoff of 500 eV, the Γ point alone, Gaussian smearing of 0.01 eV and a dipole correction. Each gas is one molecule in a box, at the same cutoff. The PAW datasets are VASP's C_GW_new, Ga_d, H_GW, Hf_sv_GW and O_GW_new, whose projectors are applied in real space on slabs. Structures were converged on r²SCAN+rVV10's own forces, to 0.03 eV/Å unless a doubt says otherwise, by our optimiser, in which a learned potential only chooses the next point. Each energy is then a single point from a fresh start, with its total moment held at a whole number. Where a closed shell on a slab had orbitals that polarise easily, or a narrow gap, a start with opposed moments was tried too, and a triplet if that won, if the gap was narrow or, in r²SCAN+rVV10, if one atom had filled and empty levels close together. A molecule with a small gap was tried at other total moments. Other methods began from r²SCAN+rVV10's moments, and on a slab kept an open shell's total. The lowest state is given, and that search can miss a lower one. The values in HSE06-D3(BJ), rev-vdW-DF2 and RPBE are such single points on r²SCAN+rVV10's structures, and not those methods' own minima or saddles. RPBE has no dispersion term, so can put a state that dispersion binds, as it does a large adsorbed molecule, far too high. Short launches in RPBE start each run, seed its spins, and print the charges of r²SCAN+rVV10's orbitals, which they then hold still. Their energies and forces, of which VASP can warn, aren't used.", "search": "Paths were searched with the potential PET-MAD (PET-MAD-S 1.6, learned from r²SCAN without spin), with D3(BJ) added. From 28 choices of reacting atoms it relaxed 215 poses with the bonds half made, tried to climb from 32 of them to saddles, and drove the bonds from 20 other starts, and found 38 paths, repeats included. The choices were of these sorts: at an OH bonded to two Hf, with that group's own hydrogen; at an OH bonded to two Hf, with the proton of a neighbour, an OH bonded to two Hf; at an O atom bonded to two Hf, with the proton of a neighbour, an OH bonded to two Hf; at an OH bonded to two Hf, with that group's own hydrogen, from a start that also touches an OH bonded to two Hf; at an OH bonded to two Hf, with that group's own hydrogen, from a start that also touches an O atom bonded to two Hf. A second learned potential made 172 further searches for saddles and relaxed 200 poses of the adsorbed gas. 10 of the lowest paths were then tried in DFT. The record gives one that runs downhill from the gas if there is one, and otherwise the lowest, preferring those without side reactions. Each saddle has a negative curvature in DFT, and was followed down on both sides. A lower path, or another reaction altogether, may exist. Any barrier between the gas and the path's start wasn't searched for in DFT.", "zero_point_terms": "They are harmonic, from the vibrations of 19 atoms at and around the reacting bonds, with all the others held. Each is for r²SCAN+rVV10's own states, and needn't suit a method whose value is between others. DFT's are from central differences of 0.03 Å, which soften the turning of an X–H, so that a free H₂'s or HF's reads up to about 200i cm⁻¹. "}, "known_errors": ["This sort of step missed our check against measurements. Against 4 measured apparent activation energies, of silanes with silica's OH and of water with Al–CH₃, with zero-point terms added, r²SCAN+rVV10 was off by 0.27 eV on average (31% of their mean size), and too low in 2. On the same structures the error was 0.26 eV (30%) in HSE06-D3(BJ), 0.28 eV (33%) in rev-vdW-DF2, 0.48 eV (56%) in RPBE. Of 5 differences over 0.3 eV between those cases, r²SCAN+rVV10 had the right sign in 3, and was off by 0.45 eV (55%) on average. One reference was measured in supercritical CO₂, and one is our slope through two measured rates. No barrier of a metal precursor, or on a nitride, was checked. As a rough test of energies, one molecule's ligand exchanges in r²SCAN+rVV10 released this share of a whole cycle's measured heat, which includes the film's condensation: 72% for Al₂O₃. These checks, and any counts of repeated searches, are from calculations in our DFT code, another code. On our DFT code's structures for 81 cases, VASP's barriers and energies differed from that code's by a mean 0.016 eV in r²SCAN+rVV10 (1.4% of their mean size), by 0.009 eV or less in HSE06-D3(BJ) and RPBE (under 1%), and by 0.031 eV in rev-vdW-DF2 (3%). In the 38 quickest of 64 cases that were repeated whole, r²SCAN+rVV10's values differed by a median 0.013 eV (1%). But three of those searches ended with another path or site, and had values up to fourfold, or 1.5 eV, apart.", "In 97 random steps of this kind, searched with one potential, a second search with twice the tries found a path more than 0.1 eV lower, or one with no barrier, in 16, where barriers averaged 0.9 eV. Three slower ones hadn't ended, and neither search can find a mechanism that wasn't among its routes.", "In our DFT code, a finer k-mesh moved barriers and reaction energies by under 0.01 eV on average (under 1%), and by 0.17 eV at most.", "Energies are electronic ones, extrapolated to no smearing, with no zero-point, thermal or entropy terms and no spin–orbit coupling. They hold for this slab and coverage, and the slab's size wasn't varied for this case."], "reacting_bonds": {"site_and_mechanism": "at an O atom bonded to two Hf, with the proton of a neighbour, an OH bonded to two Hf", "bonds_to_form": ["H117–C126", "Ga121–O106"], "bonds_to_break": ["O114–H117", "Ga121–C126"]}, "outcome": "One saddle was found on the path.", "values": [{"quantity": "barrier", "definition": "The energy of the saddle less that of the path's start.", "eV": {"r²SCAN+rVV10": 0.61, "HSE06-D3(BJ)": 0.66, "rev-vdW-DF2": 0.53, "RPBE": 0.52}, "agreement": "The slab's 3 methods with dispersion span 0.13 eV, or 21% of r²SCAN+rVV10's value.", "zero_point_term_to_add_eV": {"r²SCAN+rVV10": -0.11}}, {"quantity": "saddle's energy from the gas", "definition": "The energy of the saddle less that of the reactants apart. It's negative where the saddle lies below the gas's level.", "eV": {"r²SCAN+rVV10": -0.6, "HSE06-D3(BJ)": -0.58, "rev-vdW-DF2": -0.4, "RPBE": 0.77}, "agreement": "The slab's 3 methods with dispersion agree on the sign, and span 0.20 eV, or 33% of r²SCAN+rVV10's value. RPBE, without dispersion, has the opposite sign to r²SCAN+rVV10.", "zero_point_term_to_add_eV": {"r²SCAN+rVV10": -0.04}}, {"quantity": "reverse barrier", "definition": "The energy of the saddle less that of the path's end.", "eV": {"r²SCAN+rVV10": 0.85, "HSE06-D3(BJ)": 0.91, "rev-vdW-DF2": 0.89, "RPBE": 1.14}, "agreement": "The slab's 3 methods with dispersion span 0.06 eV, or 7% of r²SCAN+rVV10's value.", "zero_point_term_to_add_eV": {"r²SCAN+rVV10": -0.09}}, {"quantity": "largest rise", "definition": "Each method's own largest rise from one state to a later one, between the reactants and the products, among the states that it calculated. In r²SCAN+rVV10 it's from the path's start to the saddle.", "eV": {"r²SCAN+rVV10": 0.61, "HSE06-D3(BJ)": 0.66, "rev-vdW-DF2": 0.53, "RPBE": 0.77}, "agreement": "The slab's 3 methods with dispersion span 0.13 eV, or 21% of r²SCAN+rVV10's value.", "zero_point_term_to_add_eV": {"r²SCAN+rVV10": -0.11}}, {"quantity": "adsorption energy", "definition": "The energy of the path's start less that of the reactants apart. It's negative where the gas binds, before it reacts. Only places near the reacting sites were searched.", "eV": {"r²SCAN+rVV10": -1.21, "HSE06-D3(BJ)": -1.25, "rev-vdW-DF2": -0.93, "RPBE": 0.25}, "agreement": "The slab's 3 methods with dispersion agree on the sign, and span 0.32 eV, or 26% of r²SCAN+rVV10's value. RPBE, without dispersion, has the opposite sign to r²SCAN+rVV10.", "zero_point_term_to_add_eV": {"r²SCAN+rVV10": 0.06}}, {"quantity": "reaction energy", "definition": "The energy of the products apart less that of the reactants apart. It's negative where the step releases energy. The surface after was relaxed from this path's end, and may not be in its lowest form.", "eV": {"r²SCAN+rVV10": -1.26, "HSE06-D3(BJ)": -1.29, "rev-vdW-DF2": -1.13, "RPBE": -0.48}, "agreement": "The slab's 3 methods with dispersion agree on the sign, and span 0.16 eV, or 13% of r²SCAN+rVV10's value. RPBE, without dispersion, has the same sign as r²SCAN+rVV10.", "zero_point_term_to_add_eV": {"r²SCAN+rVV10": 0.03}}, {"quantity": "reaction energy to the lowest product found", "definition": "The same equation's energy, to the lowest product of a separate search over sites and conformers, which a learned potential proposed and DFT relaxed. No path to that product was calculated. This case's series take this value. Its route or site, before it relaxed: at an OH bonded to two Hf, with the proton of a neighbour, an OH bonded to two Hf. In it O103 is bonded to H118, Hf98 and Hf93; O113 is bonded to Ga121, Hf97 and Hf93; H118 is bonded to O103; Ga121 is bonded to O113, C130, C122 and O105.", "eV": {"r²SCAN+rVV10": -2.12, "HSE06-D3(BJ)": -2.14, "rev-vdW-DF2": -1.92, "RPBE": -1.18}, "agreement": "The slab's 3 methods with dispersion agree on the sign, and span 0.22 eV, or 10% of r²SCAN+rVV10's value. RPBE, without dispersion, has the same sign as r²SCAN+rVV10."}, {"quantity": "reaction energy before anything leaves", "definition": "The energy of the path's end less that of the reactants apart.", "eV": {"r²SCAN+rVV10": -1.45, "HSE06-D3(BJ)": -1.49, "rev-vdW-DF2": -1.29, "RPBE": -0.37}, "agreement": "The slab's 3 methods with dispersion agree on the sign, and span 0.20 eV, or 14% of r²SCAN+rVV10's value. RPBE, without dispersion, has the same sign as r²SCAN+rVV10.", "zero_point_term_to_add_eV": {"r²SCAN+rVV10": 0.05}}, {"quantity": "desorption energy of what leaves", "definition": "The energy of the products apart less that of the path's end. It includes the surface's relaxation afterwards, and no barrier to it was searched for.", "eV": {"r²SCAN+rVV10": 0.19, "HSE06-D3(BJ)": 0.21, "rev-vdW-DF2": 0.16, "RPBE": -0.11}, "agreement": "The slab's 3 methods with dispersion agree on the sign, and span 0.05 eV, or 26% of r²SCAN+rVV10's value. RPBE, without dispersion, has the opposite sign to r²SCAN+rVV10.", "zero_point_term_to_add_eV": {"r²SCAN+rVV10": -0.02}}], "rate_constants": {"about": "log₁₀ of rates in s⁻¹ over one saddle at one site, by harmonic transition-state theory. Each takes its method's energies, and r²SCAN+rVV10's quantum vibrations of the atoms that the zero-point terms cover, with those under 50 cm⁻¹ raised to that. The spread is that of the methods with dispersion. It isn't the whole error, since tunnelling, other paths, anharmonic motion and the other atoms' entropy are left out. None is given where a barrier is too low for the theory, or from a molecule that the method binds by under 3kT. They haven't been checked against measurements, and aren't rates of growth or etching.", "tables": [{"of": "From the gas over the saddle. It's for a free site and an ideal gas at 1 Torr, and holds while adsorbed molecules mostly desorb again. None is given where they would mostly fill the site.", "rates": [{"celsius": 200, "log10_per_second": {"r²SCAN+rVV10": null, "HSE06-D3(BJ)": null, "rev-vdW-DF2": 4.3, "RPBE": -8.1}}, {"celsius": 300, "log10_per_second": {"r²SCAN+rVV10": null, "HSE06-D3(BJ)": null, "rev-vdW-DF2": 3.5, "RPBE": -6.7}}, {"celsius": 400, "log10_per_second": {"r²SCAN+rVV10": 4.5, "HSE06-D3(BJ)": 4.4, "rev-vdW-DF2": 3.0, "RPBE": -5.7}, "spread_in_decades": 1.5}]}, {"of": "From the path's start over the saddle. The molecule can desorb instead, so this doesn't rank gases by how readily they react.", "rates": [{"celsius": 100, "log10_per_second": {"r²SCAN+rVV10": 6.0, "HSE06-D3(BJ)": 5.2, "rev-vdW-DF2": 7.1, "RPBE": null}, "spread_in_decades": 1.9}, {"celsius": 200, "log10_per_second": {"r²SCAN+rVV10": 7.5, "HSE06-D3(BJ)": 6.9, "rev-vdW-DF2": 8.3, "RPBE": null}, "spread_in_decades": 1.4}, {"celsius": 300, "log10_per_second": {"r²SCAN+rVV10": 8.4, "HSE06-D3(BJ)": 8.0, "rev-vdW-DF2": 9.2, "RPBE": null}, "spread_in_decades": 1.2}, {"celsius": 400, "log10_per_second": {"r²SCAN+rVV10": 9.1, "HSE06-D3(BJ)": 8.7, "rev-vdW-DF2": 9.7, "RPBE": null}, "spread_in_decades": 1.0}]}, {"of": "Backwards from the path's end over the saddle. The molecule can desorb instead, so this doesn't rank gases by how readily they react.", "rates": [{"celsius": 100, "log10_per_second": {"r²SCAN+rVV10": 0.4, "HSE06-D3(BJ)": -0.4, "rev-vdW-DF2": -0.1, "RPBE": null}, "spread_in_decades": 0.8}, {"celsius": 200, "log10_per_second": {"r²SCAN+rVV10": 2.5, "HSE06-D3(BJ)": 1.8, "rev-vdW-DF2": 2.1, "RPBE": null}, "spread_in_decades": 0.7}, {"celsius": 300, "log10_per_second": {"r²SCAN+rVV10": 3.8, "HSE06-D3(BJ)": 3.3, "rev-vdW-DF2": null, "RPBE": null}}, {"celsius": 400, "log10_per_second": {"r²SCAN+rVV10": null, "HSE06-D3(BJ)": 4.3, "rev-vdW-DF2": null, "RPBE": null}}]}]}, "notes": ["HSE06-D3(BJ)'s exact exchange is on VASP's coarser grid (PRECFOCK = Fast). "], "states": {"about": "All of these are r²SCAN+rVV10's, unless a key names another method. An atom's number is its place in the cell, and a bonded neighbour is any atom within about 1.3 times the sum of the covalent radii, which at a saddle can be a mere contact. Energies count from the surface before the step, with any arriving gas far away. An imaginary wavenumber is from DFT's curvature along a direction that the optimiser's model gave, so its size is roughly a lower limit. Stiff vibrations are the harmonic ones above 1300 cm⁻¹, of the atoms around the reacting bonds alone. A slab's gap and edges are those of the whole thin slab at its k-points, surface states and underside included, so they aren't the material's own. Where a molecule has no bound empty level, its LUMO is a state of its box. The dipole is the whole cell's, and is positive where its positive end is on top. Bader's charges are from VASP's smooth valence density, in basins that critic2 found, and in tests lay up to 0.23 e from those of our DFT code (about 6% of Si's, and 10% of H's). ", "in_order": [{"state": "the surface before the step", "is": "a minimum", "lengths_Å": {"O114–H117": 0.96}, "stiff_vibrations_per_cm": [3817], "bonded_neighbours_Å": {"O106": "Hf99 1.96, Hf94 2.02", "O114": "H117 0.96, Hf98 2.13, Hf94 2.19", "H117": "O114 0.96"}, "bader_charges_e": {"O106": -1.25, "O114": -1.3, "H117": 0.64}, "gap_eV": {"r²SCAN+rVV10": 4.8, "HSE06-D3(BJ)": 5.94}, "band_edges_from_the_vacuum_eV": {"r²SCAN+rVV10": {"highest_filled": -7.11, "lowest_empty": -2.31}, "HSE06-D3(BJ)": {"highest_filled": -7.85, "lowest_empty": -1.92}}, "dipole_e_Å": -0.01}, {"state": "the arriving gas", "is": "a molecule of GaC₃H₉", "lengths_Å": {"Ga121–C126": 1.96}, "bonded_neighbours_Å": {"Ga121": "C122 1.96, C130 1.96, C126 1.96", "C126": "H128 1.09, H129 1.09, H127 1.10, Ga121 1.96"}, "bader_charges_e": {"Ga121": 1.25, "C126": -0.36}, "homo_lumo_gap_eV": {"r²SCAN+rVV10": 5.4, "HSE06-D3(BJ)": 6.14}}, {"state": "the path's start", "is": "a minimum", "energy_eV": -1.21, "lengths_Å": {"H117–C126": 2.04, "Ga121–O106": 2.06, "O114–H117": 0.97, "Ga121–C126": 2.01}, "bonded_neighbours_Å": {"O106": "Hf99 2.03, Hf94 2.07, Ga121 2.06", "O114": "H117 0.97, Hf98 2.10, Hf94 2.14", "H117": "O114 0.97", "Ga121": "C130 1.98, C122 2.00, C126 2.01, O106 2.06", "C126": "H128 1.10, H127 1.10, H129 1.10, Ga121 2.01"}, "bader_charges_e": {"O106": -1.3, "O114": -1.35, "H117": 0.67, "Ga121": 1.37, "C126": -0.37, "sum over the atoms from the gas": -0.04}, "gap_eV": {"r²SCAN+rVV10": 3.68, "HSE06-D3(BJ)": 4.61}, "dipole_e_Å": -0.14}, {"state": "the saddle", "is": "a saddle", "energy_eV": -0.6, "lengths_Å": {"H117–C126": 1.34, "Ga121–O106": 1.95, "O114–H117": 1.3, "Ga121–C126": 2.23}, "angles_deg": {"O114–H117–C126": 163, "Ga121–C126–H117": 70, "C126–Ga121–O106": 109}, "imaginary_wavenumber_per_cm": 1044, "bonded_neighbours_Å": {"O106": "Ga121 1.95, Hf99 2.04, Hf94 2.10", "O114": "Hf98 2.04, Hf94 2.06", "H117": "C126 1.34", "Ga121": "O106 1.95, C130 1.96, C122 1.96, C126 2.23", "C126": "H128 1.09, H129 1.10, H127 1.10, H117 1.34, Ga121 2.23"}, "bader_charges_e": {"O106": -1.3, "O114": -1.26, "H117": 0.43, "Ga121": 1.43, "C126": -0.42}, "gap_eV": {"r²SCAN+rVV10": 4.31, "HSE06-D3(BJ)": 5.3}, "dipole_e_Å": 0.11}, {"state": "the path's end", "is": "a minimum", "energy_eV": -1.45, "lengths_Å": {"H117–C126": 1.09, "Ga121–O106": 1.95, "O114–H117": 2.38, "Ga121–C126": 3.66}, "bonded_neighbours_Å": {"O106": "Ga121 1.95, Hf99 2.05, Hf94 2.12", "O114": "Hf98 1.98, Hf94 1.99", "H117": "C126 1.09", "Ga121": "C130 1.95, C122 1.95, O106 1.95, O115 2.08", "C126": "H127 1.09, H129 1.09, H128 1.09, H117 1.09"}, "bader_charges_e": {"O106": -1.3, "O114": -1.23, "H117": -0.02, "Ga121": 1.46, "C126": 0.06}, "gap_eV": {"r²SCAN+rVV10": 4.39, "HSE06-D3(BJ)": 5.49}, "dipole_e_Å": 0.14, "other_bonds_since_the_reactants": "O115–Ga121 formed"}, {"state": "the surface after the step", "is": "a minimum", "lengths_Å": {"Ga121–O106": 1.95}, "bonded_neighbours_Å": {"O106": "Ga121 1.95, Hf99 2.04, Hf94 2.12", "O114": "Hf98 1.98, Hf94 1.99", "Ga121": "O106 1.95, O115 2.07, C130 1.95, C122 1.96"}, "bader_charges_e": {"O106": -1.3, "O114": -1.23, "Ga121": 1.46}, "gap_eV": {"r²SCAN+rVV10": 4.39, "HSE06-D3(BJ)": 5.49}, "band_edges_from_the_vacuum_eV": {"r²SCAN+rVV10": {"highest_filled": -6.42, "lowest_empty": -2.03}, "HSE06-D3(BJ)": {"highest_filled": -7.14, "lowest_empty": -1.65}}, "dipole_e_Å": 0.16, "other_bonds_since_the_reactants": "O115–Ga121 formed"}, {"state": "the leaving gas", "is": "a molecule of CH₄", "lengths_Å": {"H117–C126": 1.09}, "bonded_neighbours_Å": {"H117": "C126 1.09", "C126": "H127 1.09, H128 1.09, H117 1.09, H129 1.09"}, "bader_charges_e": {"H117": 0.0, "C126": 0.0}, "homo_lumo_gap_eV": {"r²SCAN+rVV10": 9.68, "HSE06-D3(BJ)": 10.15}}]}, "structures": {"about": "Positions in Å of the reacting groups and the atoms that hold them, with the vacuum along +z. The slab is periodic in its plane, so two bonded atoms may be printed a cell apart. The minima and saddles are r²SCAN+rVV10's.", "the path's start": "Hf94 1.65 7.97 15.49; Hf98 3.76 10.58 15.75; Hf99 3.73 5.41 15.83; O106 2.24 6.43 16.75; O114 2.98 8.96 16.84; O115 2.90 3.82 16.96; H117 2.85 8.83 17.79; Ga121 2.43 6.41 18.80; C122 4.39 6.04 18.83; H123 4.69 4.99 18.82; H124 4.79 6.46 19.77; H125 4.96 6.57 18.06; C126 1.92 8.23 19.50; H127 1.61 8.03 20.53; H128 1.05 8.68 19.00; H129 2.70 8.99 19.58; C130 1.06 5.10 19.36; H131 0.06 5.40 19.03; H132 1.24 4.08 19.01; H133 1.03 5.08 20.46", "the saddle": "Hf94 1.68 8.01 15.48; Hf98 3.72 10.54 15.79; Hf99 3.75 5.40 15.78; O106 2.29 6.45 16.75; O114 2.89 8.99 16.83; O115 2.91 3.89 17.01; H117 2.62 8.67 18.06; Ga121 2.57 6.60 18.68; C122 4.50 6.32 18.93; H123 4.80 5.27 18.80; H124 4.79 6.60 19.95; H125 5.10 6.94 18.26; C126 2.17 8.70 19.32; H127 2.45 8.23 20.27; H128 1.09 8.84 19.30; H129 2.64 9.69 19.37; C130 1.00 5.73 19.45; H131 0.08 6.15 19.02; H132 1.01 4.66 19.24; H133 0.94 5.87 20.54", "the path's end": "Hf94 1.70 8.03 15.53; Hf98 3.69 10.53 15.83; Hf99 3.80 5.41 15.73; O106 2.29 6.37 16.72; O114 2.79 9.07 16.82; O115 2.96 4.05 17.22; H117 1.82 8.64 18.96; Ga121 2.50 5.62 18.51; C122 4.27 6.21 19.11; H123 4.80 5.42 19.65; H124 4.15 7.07 19.78; H125 4.90 6.54 18.29; C126 1.10 8.76 19.77; H127 1.42 8.19 20.65; H128 0.12 8.41 19.46; H129 1.04 9.82 20.03; C130 0.80 5.23 19.35; H131 -0.01 5.79 18.87; H132 0.57 4.16 19.25; H133 0.80 5.48 20.41"}, "run_times": ["search for the step's paths with the learned potential PET-MAD and D3(BJ) (133 atoms): 6,612 s on 16 vCPUs (AMD EPYC).", "first guesses at the step's saddles with the learned potential PET-MAD and D3(BJ) (133 atoms): 314 s on 16 vCPUs (Intel Xeon).", "searches for saddles and their ends with a learned potential, and not DFT, 3 runs (133 atoms): 32 to 272 s each on one shared H100.", "turning groups about their bonds, with no energies: 3 s on 4 vCPUs (AMD EPYC).", "relaxations with a learned potential, and not DFT, 2 runs (128 to 133 atoms): 31 to 38 s each on one shared H100.", "checks of the proposed structures with the learned potential PET-MAD and D3(BJ), 2 runs (133 atoms): 55 to 386 s each on 8 vCPUs (AMD EPYC, Intel Xeon).", "r²SCAN+rVV10 relaxation in VASP, with the learned potential PET-MAD choosing the steps, 10 runs (120 to 133 atoms): 405 to 2,669 s each on 32 vCPUs (AMD EPYC, Intel Xeon).", "r²SCAN+rVV10 single point in VASP, after a rough start in RPBE, 13 runs (120 to 133 atoms): 356 to 672 s each on 32 vCPUs (AMD EPYC, Intel Xeon).", "r²SCAN+rVV10 relaxation of a molecule in VASP, with the learned potential PET-MAD choosing the steps, 3 runs (5 to 13 atoms): 76 to 440 s each on 8 vCPUs (AMD EPYC, Intel Xeon).", "r²SCAN+rVV10 single point of a molecule in VASP, after a rough start in RPBE, 3 runs (5 to 13 atoms): 98 to 241 s each on 8 vCPUs (AMD EPYC, Intel Xeon).", "r²SCAN+rVV10 search for saddles and their ends in VASP, with the learned potential PET-MAD choosing the steps (133 atoms): 17,021 s on 32 vCPUs (AMD EPYC).", "search for the lowest product with the learned potential PET-MAD and D3(BJ) (133 atoms): 457 s on 16 vCPUs (AMD EPYC).", "rev-vdW-DF2 single point in VASP, after a rough start in RPBE, 6 runs (120 to 133 atoms): 336 to 407 s each on 16 vCPUs (AMD EPYC, Intel Xeon).", "RPBE single point in VASP, after a rough start in RPBE, 6 runs (120 to 133 atoms): 198 to 362 s each on 16 vCPUs (AMD EPYC, Intel Xeon).", "HSE06-D3(BJ) single point in VASP, after a rough start in RPBE, 6 runs (120 to 133 atoms): 921 to 1,487 s each on 32 vCPUs (AMD EPYC, Intel Xeon).", "rev-vdW-DF2 single point of a molecule in VASP, after a rough start in RPBE, 2 runs (5 to 13 atoms): 30 to 92 s each on 8 vCPUs (AMD EPYC).", "RPBE single point of a molecule in VASP, after a rough start in RPBE, 2 runs (5 to 13 atoms): 17 to 66 s each on 8 vCPUs (AMD EPYC, Intel Xeon).", "HSE06-D3(BJ) single point of a molecule in VASP, after a rough start in RPBE, 2 runs (5 to 13 atoms): 24 to 95 s each on 8 vCPUs (AMD EPYC, Intel Xeon).", "r²SCAN+rVV10 force constants by finite differences in VASP, 5 runs (120 to 133 atoms): 2,960 to 15,053 s each on 32 vCPUs (AMD EPYC, Intel Xeon).", "r²SCAN+rVV10 force constants by finite differences in VASP, 2 runs (5 to 13 atoms): 524 to 6,270 s each on 8 vCPUs (AMD EPYC, Intel Xeon)."]}